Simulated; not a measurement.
{"material": "amorphous Si₅₂Al₂₈B₂₀ oxide", "nominal_atomic_percent": {"Al": 10.14, "B": 7.25, "O": 63.77, "Si": 18.84}, "how_its_cells_were_made": "The learned potential PET-MAD-S 1.6 cooled 6 melts of about 101 atoms (starting temperature 4200 to 4500 K) at 110 to 120 K/ps, with its pressure corrected to DFT's, to 45% of their starting temperature, and then to 300 K in a few ps. VASP, in r²SCAN+rVV10 without spin, then relaxed each glass's atoms and volume at 0 K. Springs kept the hot anions from pairing. So fast a quench leaves more disorder than a real glass has, and the composition may really crystallise or unmix.", "cells": 6, "density": {"method": "The volume that VASP's r²SCAN+rVV10 gave after the learned potential's quench.", "known_error": "It was 4% from the measured density (root mean square) in 45 oxide glasses and dense films.", "g_per_cm3": 2.4}, "thermal_conductivity": {"method": "Calculated by the harmonic theory of Allen and Feldman, in r²SCAN+rVV10 without spin, by our plane-wave PAW DFT code. That relaxed each cell's atoms again at its volume, to 0.003 eV/Å, and found its force constants by perturbation theory, at 500 eV and Γ. They were interpolated to 4×4×4 wavevectors, with the long-ranged forces of the Born charges. A mode's diffusivity sums its couplings to the others by the heat flux, and we gave that sum's delta function a Gaussian's standard deviation of 1.5 to 1.6 meV, which is four spacings of the lower half of the modes. The modes have Bose–Einstein statistics, and the structure is frozen at every temperature. Anharmonicity, the long free paths of sound waves, any electrons' heat and a film's interfaces are left out.", "known_error": "It usually reads low, and it failed its check on films. For about 55 bulk oxide glasses at room temperature, it gave a median 0.8 of the measured value, and 0.65 to 1.1 for eight in ten. About a quarter of those were measured as diffusivities, which we multiplied by our own heat capacities. For 19 oxide and nitride films the median was 0.8 too, but that range was 0.5 to 1.6, and it predicted the changes between one laboratory's films no better than assuming none. In–Zn and In–Ga–Zn oxides read 0.45 to 0.75, and no oxide of Hf or Zr could be checked. Other temperatures are nearly unchecked, and the cold values can be much lower still, as Si₃N₄'s was at 100 K.", "numerical_tests": "In tests on three to fourteen oxide cells each, other k-points, a higher cutoff or HSE06 moved the value at 300 K by under 2%. Twice the atoms moved Al₂O₃'s by 2%, and SiO₂'s by −1 ± 8%. VASP's force constants, with our own sum, agreed within 3% in two cells.", "cautions": ["Some of these results are doubtful; see the notes after them."], "at_300_k_w_per_m_k": 0.872, "its_standard_error_over_the_cells": 0.01, "by_cell_at_300_k_w_per_m_k": {"1": 0.855, "2": 0.897, "3": 0.892, "4": 0.896, "5": 0.866, "6": 0.824}, "thermal_diffusivity_at_300_k_mm2_per_s": 0.47, "by_temperature_w_per_m_k": {"100 K": 0.424, "150 K": 0.593, "200 K": 0.715, "250 K": 0.804, "300 K": 0.872, "400 K": 0.964, "500 K": 1.02, "600 K": 1.06}, "notes_on_the_results": {"cautions": ["In cell 4, some interpolated modes away from Γ are imaginary, and are left out."]}}, "minimum_thermal_conductivity": {"method": "Cahill and Pohl's formula, for comparison, with the speeds of sound from Voigt's averages of VASP's r²SCAN+rVV10 elastic constants. For those a learned potential proposed how the ions follow a strain.", "known_error": "For about 75 oxides and nitrides, the value at 300 K was a median 1.0 times the measured one, and 0.7 to 1.6 for eight in ten. Such cells' Young's moduli average about a fifth under the measured ones, so the speeds are probably a tenth low.", "longitudinal_and_transverse_speeds_km_per_s": [5.95, 3.49], "at_300_k_w_per_m_k": 1.1, "at_high_temperature_w_per_m_k": 1.3}, "thermodynamics": {"method": "Our harmonic sums over the same r²SCAN+rVV10 modes of our DFT code, at constant volume.", "known_error": "They weren't checked against measurements. They leave out anharmonicity, expansion, the glass transition and the configurational entropy.", "heat_capacity_j_per_g_k": {"100 K": 0.27, "150 K": 0.428, "200 K": 0.563, "250 K": 0.677, "300 K": 0.773, "400 K": 0.919, "500 K": 1.02, "600 K": 1.09}, "vibrational_entropy_at_300_k_j_per_k_and_mole_of_atoms": 13.8, "zero_point_energy_mev_per_atom": 106.0}, "vibrations": {"method": "Our sums over the same harmonic r²SCAN+rVV10 modes and Allen–Feldman diffusivities of our DFT code, with the cells pooled. A participation ratio is 1 where all atoms share a mode's energy equally.", "known_error": "They weren't checked against measurements. In four cells of various glasses, VASP's wavenumbers agreed within about 5 cm⁻¹ (root mean square). So small a cell describes the lowest band poorly, and overstates a localised mode's participation ratio.", "columns": ["per cent of the modes", "their mean diffusivity in mm²/s", "per cent of the conductivity at 300 K", "their mean participation ratio at Γ", "per cent of the infrared intensity at Γ, by the Born charges of every cell"], "by_wavenumber_per_cm": {"0 to 100": [5.5, 0.893, 17.4, 0.44, 0.1], "100 to 200": [11.8, 0.658, 26.8, 0.46, 0.5], "200 to 300": [11.9, 0.536, 20.5, 0.44, 1.8], "300 to 400": [12.2, 0.408, 14.3, 0.45, 4.4], "400 to 500": [10.4, 0.318, 8.3, 0.43, 7.6], "500 to 600": [7.0, 0.288, 4.2, 0.36, 5.3], "600 to 700": [7.5, 0.288, 3.7, 0.3, 6.0], "700 to 800": [7.3, 0.251, 2.5, 0.28, 7.1], "800 to 900": [5.3, 0.124, 0.7, 0.16, 7.6], "900 to 1000": [3.8, 0.097, 0.3, 0.11, 8.1], "1000 to 1100": [5.9, 0.14, 0.5, 0.13, 18.8], "1100 to 1200": [5.7, 0.221, 0.6, 0.15, 12.6], "1200 to 1300": [2.4, 0.163, 0.1, 0.09, 6.5], "1300 to 1400": [1.4, 0.124, 0.0, 0.05, 5.3], "1400 to 1500": [1.3, 0.147, 0.0, 0.04, 5.1], "1500 to 1600": [0.7, 0.085, 0.0, 0.03, 3.1]}}, "dielectric_response": {"method": "Perturbation theory in r²SCAN+rVV10 by our DFT code, on a shifted 2×2×2 mesh, with the ions' part from the harmonic modes at Γ. One soft mode can dominate that part in a cell, so these are medians over every cell.", "known_error": "These weren't themselves checked against measurements. In 356 oxide cells both constants were a median 2% above those of a method in VASP, whose static constant erred by about 25% against measured oxides. That one was 1.6 to 1.8 times too high for five of nine films with much La or Zr, and only 0.4 to 0.6 of the four highest measured constants, those of Nb₂O₅, SrTa₂O₆, LaLuO₃ and a bismuth borate.", "electronic_dielectric_constant": 2.31, "static_dielectric_constant": 4.91, "mean_born_charges_e": {"Al": 2.69, "B": 2.23, "O": -1.63, "Si": 3.23}}, "run_times": ["r²SCAN+rVV10 relaxation, perturbation theory with a field and Allen–Feldman sums in our DFT code, 6 runs (97 to 102 atoms): 380 to 455 s each on 16 vCPUs (AMD EPYC)."]}